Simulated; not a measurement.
{"formula": "Zr3ZnN", "space_group": "Cmcm", "property": "vacancy", "of": {"defect": "Zr vacancy", "site": ["Zr", "8f", 0, 0.374, 0.0489], "charge": 0}, "method": {"name": "r²SCAN supercell, relaxed in a fixed cell", "program": "dft", "known_error": "In 25 pure metals the vacancy's energy was 0.3 eV from the measured one on average and up to 1.1 eV off; no alloy or metallic compound was checked, and of magnetic compounds only two oxides, whose O vacancies were 0.3 and 0.9 eV too high."}, "notes": ["It is in a supercell of 60 atoms that repeats every 10.1 Å.", "In the compound the chemical potential of Zr is at most its element's, and wherever it is lower, the vacancy costs less by as much.", "An element's sites are numbered in the order in which the structure lists them."], "values": {"formation_energy_with_its_atom_put_in_its_element_eV": 3.38, "the_same_with_no_atom_moved_eV": 3.85, "element_as": "ω-Zr (space group P6/mmm, lower in r²SCAN than its usual form)", "change_of_net_moment_muB": 0.0}, "structure": {"cell": {"a": 3.352, "b": 11.491, "c": 8.885}, "sites": [["Zr", "4c", 0, 0.0499, 0.25], ["Zr", "8f", 0, 0.374, 0.0489], ["Zn", "4c", 0, 0.7442, 0.25], ["N", "4a", 0, 0, 0]], "relaxed_in": "r²SCAN", "starting_structure": "a calculated one from the Materials Project"}, "ground_state": {"method": "r²SCAN", "program": "dft", "energy_above_hull_meV_per_atom": 0, "magnetic_order": "none"}, "notes_on_the_results": {"notes": ["Of the sites that DFT relaxed, the cheapest is Zr2.", "Relaxing moves the nearest atoms: 2 N by 0.13 Å outwards.", "A learned potential (PET-OMat) gave DFT its first guesses, and found no other low minimum by pushing the atoms around this vacancy. Also relaxed: Zr1, 0.19 eV higher (its largest move is Zn's 0.19 Å). That comparison is only on the relaxation's coarser k-points."]}, "run_times": {"this_property": ["The learned potential PET-OMat, relaxations of a supercell with a vacancy (59 atoms, 2 defect positions): 22 s on 16 vCPUs (Intel Xeon).", "r²SCAN relaxation in a fixed cell, 3 runs (16 k-points): from 53 s (60 atoms, 4 steps) to 74 s (59 atoms, 5 steps) on 16 vCPUs (Intel Xeon), summing to 3.1 min.", "r²SCAN single point, 7 runs (59 atoms): from 31 s (16 k-points) to 3.2 min (144 k-points) on 16 vCPUs (Intel Xeon), summing to 9.4 min.", "r²SCAN single point, 2 runs (10 atoms): 4 s (96 k-points) and 19 s (864 k-points) on 4 vCPUs (AMD EPYC).", "Together these used 3.4 vCPU-hours.", "Its runs, timed or not, include those on the perfect crystal, but not any shared ones behind its element's energy."]}}